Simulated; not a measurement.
{"formula": "TiSnTe3", "space_group": "Pnma", "property": "electric field gradients and quadrupole couplings", "method": {"name": "r²SCAN+rVV10", "program": "dft", "known_error": "In our tests on 74 crystals, 83 quadrupole couplings of various elements lay typically 10% from the measured ones, and within 25% four times in five, though small ones can be far off."}, "notes": ["The gradients are for atoms at rest. Vzz is the tensor's principal value of largest size. A coupling is the size of eQVzz/h, for the isotope's tabulated quadrupole moment Q (Stone, IAEA, INDC(NDS)-0833, 2021). A site's number counts its element's sites in the structure's order.", "Spin–orbit coupling is left out, which can move the gradients at and beside Sn and Te. In our tests it moved some heavy elements' by next to nothing, and Bi's in Bi₂Se₃ by over half.", "The remaining notes are on the crystal's structure and ground state.", "The ground state's band edges weren't searched for again with spin–orbit coupling, so its gap with that may be too wide. The ground state's two gaps alone don't show whether spin–orbit coupling has inverted the bands."], "caution": "Some of these results are doubtful; see the notes after them.", "structure": {"cell": {"a": 9.984, "b": 3.991, "c": 15.214}, "sites": [["Ti", "4c", 0.1533, 0.25, 0.0461], ["Sn", "4c", 0.0512, 0.25, 0.6602], ["Te", "4c", 0.0163, 0.25, 0.8896], ["Te", "4c", 0.1749, 0.25, 0.4828], ["Te", "4c", 0.2567, 0.25, 0.2171]], "relaxed_in": "r²SCAN+rVV10", "starting_structure": "a calculated one from the Alexandria database"}, "values": {"sites": {"Ti": {"Vzz_1e21_V_per_m2": -2.02, "asymmetry": 0.32, "Vzz_axis": "at 49° to its shortest bond (to Te)", "isotope": "49Ti", "quadrupole_coupling_size_MHz": 12.0, "highest_NQR_line_MHz": 2.55}, "Sn": {"Vzz_1e21_V_per_m2": -6.66, "asymmetry": 0.69}, "Te1": {"Vzz_1e21_V_per_m2": -4.49, "asymmetry": 0.45}, "Te2": {"Vzz_1e21_V_per_m2": 17.6, "asymmetry": 0.38}, "Te3": {"Vzz_1e21_V_per_m2": -18.1, "asymmetry": 0.44}}}, "ground_state": {"method": "r²SCAN+rVV10", "program": "dft", "energy_above_hull_meV_per_atom": 40, "magnetic_order": "none"}, "notes_on_the_results": {"notes": ["At Sn, Te1, Te2 and Te3, a coarser mesh of k-points may change the gradient by up to a quarter, or by 0.04 × 10²¹ V/m² where it is small.", "The remaining notes are on the crystal's structure and ground state.", "The ground state's bands, in r²SCAN+rVV10, touch or overlap only slightly, and that functional can close a real gap."]}, "run_times": {"this_property": ["r²SCAN+rVV10 single point with electric field gradients, 2 runs (20 atoms): 34 s (168 k-points) and 76 s (330 k-points) on 16 vCPUs (Intel Xeon)."]}}